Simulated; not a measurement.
{"formula": "Ba3V2Se8", "space_group": "R-3m", "property": "electric field gradients and quadrupole couplings", "method": {"name": "r²SCAN+rVV10", "program": "dft", "known_error": "In our tests on 74 crystals, 83 quadrupole couplings of various elements lay typically 10% from the measured ones, and within 25% four times in five, though small ones can be far off."}, "notes": ["The gradients are for atoms at rest. Vzz is the tensor's principal value of largest size. A coupling is the size of eQVzz/h, for the isotope's tabulated quadrupole moment Q (Stone, IAEA, INDC(NDS)-0833, 2021). A site's number counts its element's sites in the structure's order."], "caution": "The crystal's structure or ground state is in some doubt; see the notes after the results.", "values": {"sites": {"Ba1": {"Vzz_1e21_V_per_m2": -9.72, "asymmetry": 0.0, "isotope": "137Ba", "quadrupole_coupling_size_MHz": 55.5, "highest_NQR_line_MHz": 27.7}, "Ba2": {"Vzz_1e21_V_per_m2": -2.32, "asymmetry": 0.0, "isotope": "137Ba", "quadrupole_coupling_size_MHz": 13.2, "highest_NQR_line_MHz": 6.61}, "V": {"Vzz_1e21_V_per_m2": -1.93, "asymmetry": 0.0, "Vzz_axis": "along c (towards a neighbouring Se)", "isotope": "51V", "quadrupole_coupling_size_MHz": 2.42, "highest_NQR_line_MHz": 0.519}, "Se1": {"Vzz_1e21_V_per_m2": -0.31, "asymmetry": 0.0}, "Se2": {"Vzz_1e21_V_per_m2": -3.81, "asymmetry": 0.04}}}, "structure": {"cell": {"a": 6.942, "c": 27.347}, "sites": [["Ba", "3a", 0, 0, 0], ["Ba", "6c", 0, 0, 0.2099], ["V", "6c", 0, 0, 0.4075], ["Se", "6c", 0, 0, 0.3251], ["Se", "18h", 0.1595, 0.8405, 0.1052]], "relaxed_in": "r²SCAN+rVV10", "starting_structure": "a calculated one from the Open Quantum Materials Database"}, "ground_state": {"method": "r²SCAN+rVV10", "program": "dft", "energy_above_hull_meV_per_atom": 14, "magnetic_order": "none"}, "notes_on_the_results": {"notes": ["By Löwdin's projections, V's d orbitals hold 3.75 electrons, and dxy + dx²−y² − (dxz + dyz)/2 − dz² is −0.05, with z along the axis of Vzz. These counts move charge from anions to cations, so they compare only between sites with like neighbours, and to about 0.03 electron. A positive imbalance makes Vzz more positive, but uneven p orbitals, which aren't counted, often outweigh it.", "The remaining notes are on the crystal's structure and ground state.", "At its size, the gap in r²SCAN+rVV10 is typically 20 to 40% too narrow, by our tests, and can be under half the real one."]}, "run_times": {"this_property": ["r²SCAN+rVV10 single point with electric field gradients (13 atoms, 108 k-points): 30 s on 4 vCPUs (AMD EPYC).", "r²SCAN+rVV10 single point (13 atoms, 108 k-points): 31 s on 4 vCPUs (AMD EPYC).", "Together these used 4.1 vCPU-minutes."]}}